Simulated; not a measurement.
{"material": "NbAl₃ on Ga₂AsSb(001)", "family": "metallic compounds on III–V and II–VI semiconductors", "design": {"semiconductor": "Ga2AsSb", "face": "(001)", "contact": "NbAl3"}, "name": "NbAl₃ on Ga₂AsSb(001)", "semiconductor": "Ga2AsSb", "semiconductor_face": "(001)", "contact": "NbAl3", "contact_structure": "D0₂₂", "contact_space_group": "I4/mmm", "spin": "none, so any magnetic order is left out", "terminating_element": null, "segregated_element": null, "method": "Periodic cells of alternating semiconductor and contact, each with two interfaces and its own orientation of the contact, which takes the strain. The learned potential PET-MAD chose each cell's endings and arrangement. Our DFT code then relaxed all but the semiconductor's middle in r²SCAN (with that build's own PAW datasets, at 480 eV). That build's own runs of the bulk crystals set its energies and levels against tables of the crystals' lattices, energies of formation and HSE06 band edges. Those tables and the comparison with measurements were made beforehand, with older builds of our DFT code. A barrier joins r²SCAN's Fermi level to the bulk's HSE06 band edges through the electrostatic potential in that middle, with spin–orbit coupling in the valence edge. It and the interface energy are means of the cell's two interfaces. The interface energy is against the bulk semiconductor and the strained contact, whose strain energy is the learned potential's, at the chemical potentials given, which are in the middle of any range that is left free, and against the pure element for any added atoms. That with no reservoir has each cell at the potentials that favour it least, of those that the two crystals allow with the difference between the two mixed elements held as given. A relaxation has settled once its forces are under 0.12 eV/Å and the next step promises under 0.03 eV, or once they are under 0.35 eV/Å and two steps have gained under 0.03 eV.", "check_against_measurements": {"summary": "This method failed its comparison with measurements on such contacts. Against 47 published barriers of cleanly laid contacts on III–V crystals, nearly all pure metals and two on an antimony-covered face, it was 0.30 eV off (root mean square), and 0.19 eV too low on average. The difference between two contacts on one crystal was 0.22 eV off, which is worse than the 0.17 eV of predicting none, though the difference between two semiconductors under one metal did beat that. These compounds, the ordered alloys and interface energies are unchecked. So these values are this method's, and aren't known to be a real contact's.", "properties": {}}, "notes": ["arsenic's chemical potential is against its layers as r²SCAN relaxed them, which lie much further apart than in grey arsenic", "every interface is clean and at 0 K; the search lets the outer 3 to 4 Å of each crystal mix, which for a reactive metal can take up most or all of the contact, as that may be only 11 Å thick", "the search is short and can miss the lowest arrangement, and the barriers have no image lowering or band bending", "the k-mesh is shifted to leave out the zone's centre, so states at a band's very edge aren't sampled; a negative barrier means that the Fermi level lies in the band, and its size is rough", "VASP supplied the band edges' small steps from the k-mesh to the true extrema, and the spin–orbit shift", "the two mixed elements' chemical potentials differ as the energies of formation of GaAs and GaSb do, or as nearly as the contact allows", "Ga₂AsSb is an ordered crystal, which stands for the alloy with equal parts", "a parent compound's calculated gap is 0.2 to 0.4 eV too narrow, so this crystal's is probably narrower than the real alloy's"], "caution": "Some of these results are doubtful; see the notes after them.", "electron_barrier_eV": 0.12, "hole_barrier_eV": 0.29, "hse06_band_gap_eV": 0.41, "interface_energy_J_per_m2": 1.45, "interface_energy_with_no_reservoir_J_per_m2": 1.47, "values_are": "means over the cells", "cells_without_a_result": 0, "barrier_standard_error_eV": 0.1, "barrier_standard_error_is": "from the 0.14 eV by which such a contact's cells usually scatter", "chemical_potentials_against_the_elements_eV": {"Ga": -0.2, "As": -0.63, "Sb": -0.2, "Nb": -0.96, "Al": -0.32}, "cells": [{"contact_face": "(110)", "contact_strains_percent": [2.7, -2.6], "area_angstrom2": 69.7, "formula": "Al45As15Ga33Nb15Sb17", "electron_barrier_eV": 0.07, "hole_barrier_eV": 0.34, "interface_energy_J_per_m2": 1.42, "rough_electron_barriers_at_the_semiconductors_upper_and_lower_faces_from_the_field_in_its_middle_eV": [0.15, -0.01], "k_mesh": [4, 4, 1], "largest_force_eV_per_angstrom": 0.077, "relaxation_settled": true, "thickest_mixed_layer_angstrom": 0.0, "contact_atoms": 60, "contact_atoms_over_3.6_angstrom_from_the_semiconductors": 38, "structure_from_the_learned_potential": {"lattice_angstrom": [[-8.351, 0.0, 0.0], [-4.176, -8.351, 0.0], [-2.045, 1.378, 37.322]], "species": ["Al", "Al", "Al", "Al", "Al", "Al", "Nb", "Nb", "Al", "Nb", "Al", "Al", "Al", "Al", "Al", "Al", "Al", "Al", "Ga", "Ga", "Ga", "Sb", "Sb", "Sb", "Sb", "Ga", "Ga", "Ga", "Ga", "As", "As", "As", "As", "Ga", "Ga", "Ga", "Ga", "Sb", "Sb", "Sb", "Sb", "Ga", "Ga", "Ga", "Ga", "As", "As", "As", "As", "Ga", "Ga", "Ga", "Ga", "Sb", "Sb", "Sb", "Sb", "Ga", "Ga", "Ga", "Ga", "As", "As", "As", "As", "Ga", "Ga", "Ga", "Ga", "Sb", "Sb", "Sb", "Sb", "Ga", "Ga", "Ga", "Ga", "Sb", "Ga", "As", "Ga", "As", "As", "Al", "Al", "Al", "Nb", "Nb", "Nb", "Al", "Al", "Al", "Al", "Al", "Al", "Nb", "Nb", "Nb", "Al", "Al", "Al", "Al", "Al", "Al", "Al", "Al", "Al", "Nb", "Nb", "Nb", "Al", "Al", "Al", "Al", "Al", "Al", "Al", "Al", "Al", "Nb", "Nb", "Nb", "Al", "Al", "Al"], "cartesian_positions_angstrom": [[-4.172, -7.474, -15.741], [-8.339, -7.474, -15.74], [-8.342, -1.912, -15.728], [-4.169, -1.912, -15.728], [-8.341, -4.696, -15.724], [-4.17, -4.696, -15.723], [-10.433, -6.094, -14.354], [-2.081, -0.512, -14.318], [-6.258, -6.08, -14.267], [-6.258, -3.291, -14.278], [-2.083, -3.323, -14.237], [-6.257, -0.516, -14.194], [-4.182, -7.461, -13.062], [-8.331, -7.462, -13.061], [-4.098, -1.91, -13.033], [-8.417, -1.909, -13.034], [-4.198, -4.705, -13.032], [-8.316, -4.703, -13.033], [-6.26, -2.742, -11.666], [-10.434, -6.138, -11.687], [-2.086, -0.45, -11.552], [-4.491, -6.287, -10.42], [-8.028, -6.289, -10.416], [-4.061, -2.06, -10.242], [-8.458, -2.06, -10.244], [-4.168, -4.212, -8.691], [-8.353, -4.213, -8.69], [-8.362, -8.306, -8.654], [-4.162, -8.304, -8.654], [-10.437, -4.22, -7.308], [-6.261, -4.165, -7.304], [-10.438, -8.307, -7.282], [-2.086, 0.008, -7.282], [-10.439, -6.257, -5.887], [-6.264, -6.252, -5.905], [-6.264, -2.073, -5.915], [-2.088, -2.096, -5.918], [-8.351, -6.264, -4.326], [-4.176, -6.264, -4.326], [-4.176, -2.088, -4.326], [-8.351, -2.088, -4.326], [-8.351, -4.176, -2.748], [-4.176, -4.176, -2.748], [-4.176, 0.0, -2.748], [0.0, 0.0, -2.748], [-10.439, -4.176, -1.374], [-6.264, -4.176, -1.374], [-10.439, -8.351, -1.374], [-2.088, 0.0, -1.374], [-10.439, -6.264, -0.0], [-6.264, -6.264, -0.0], [-6.264, -2.088, -0.0], [-2.088, -2.088, -0.0], [-8.351, -6.264, 1.579], [-4.176, -6.264, 1.579], [-4.176, -2.088, 1.579], [-8.351, -2.088, 1.579], [-8.351, -4.176, 3.158], [-4.176, -4.176, 3.158], [-4.176, 0.0, 3.158], [0.0, 0.0, 3.158], [-10.439, -4.176, 4.531], [-6.264, -4.176, 4.531], [-10.439, -8.351, 4.531], [-2.088, 0.0, 4.531], [-10.46, -6.28, 5.899], [-6.233, -6.25, 5.964], [-6.19, -2.097, 5.89], [-2.119, -2.068, 5.885], [-8.334, -2.11, 7.37], [-4.151, -2.092, 7.574], [-8.392, -6.312, 7.526], [-4.127, -6.258, 7.596], [-9.037, -4.128, 8.848], [-8.162, -0.142, 9.061], [-4.283, -0.019, 9.244], [-3.945, -4.142, 9.276], [-6.257, -6.045, 10.487], [-6.297, -0.524, 10.739], [-1.959, -0.622, 10.739], [-1.985, -3.289, 10.799], [-6.286, -3.248, 10.811], [-10.382, -6.131, 10.921], [-4.164, -1.936, 12.025], [-8.341, -4.709, 12.026], [-4.105, -7.47, 12.045], [-8.289, -7.563, 12.053], [-4.114, -4.657, 12.06], [-8.298, -1.915, 12.178], [-6.215, -6.102, 13.445], [-6.22, -0.534, 13.469], [-2.028, -3.305, 13.488], [-2.037, -0.531, 13.491], [-6.216, -3.32, 13.495], [-10.384, -6.097, 13.514], [-8.291, -4.714, 14.771], [-4.125, -1.928, 14.778], [-4.131, -7.49, 14.781], [-8.297, -7.498, 14.794], [-4.119, -4.709, 14.801], [-8.292, -1.926, 14.842], [-2.04, -0.531, 16.188], [-10.387, -6.102, 16.191], [-6.206, -3.317, 16.19], [-6.212, -6.102, 16.163], [-2.038, -3.316, 16.182], [-6.21, -0.532, 16.177], [-8.3, -1.928, 17.542], [-8.302, -7.491, 17.529], [-4.123, -4.709, 17.528], [-4.12, -1.924, 17.528], [-4.122, -7.495, 17.533], [-8.292, -4.712, 17.522], [-2.035, -3.316, 18.89], [-6.212, -0.533, 18.89], [-6.21, -6.104, 18.881], [-2.037, -0.533, 18.894], [-10.39, -6.104, 18.889], [-6.211, -3.316, 18.893], [-8.3, -4.71, 20.246], [-4.125, -1.923, 20.26], [-4.125, -7.499, 20.273], [-4.119, -4.711, 20.249], [-8.295, -1.93, 20.276], [-8.295, -7.494, 20.263]]}, "structure_relaxed_in_r2scan": {"lattice_angstrom": [[-8.351, 0.0, 0.0], [-4.176, -8.351, 0.0], [-2.032, 1.344, 37.341]], "species": ["Al", "Al", "Al", "Al", "Al", "Al", "Nb", "Nb", "Al", "Nb", "Al", "Al", "Al", "Al", "Al", "Al", "Al", "Al", "Ga", "Ga", "Ga", "Sb", "Sb", "Sb", "Sb", "Ga", "Ga", "Ga", "Ga", "As", "As", "As", "As", "Ga", "Ga", "Ga", "Ga", "Sb", "Sb", "Sb", "Sb", "Ga", "Ga", "Ga", "Ga", "As", "As", "As", "As", "Ga", "Ga", "Ga", "Ga", "Sb", "Sb", "Sb", "Sb", "Ga", "Ga", "Ga", "Ga", "As", "As", "As", "As", "Ga", "Ga", "Ga", "Ga", "Sb", "Sb", "Sb", "Sb", "Ga", "Ga", "Ga", "Ga", "Sb", "Ga", "As", "Ga", "As", "As", "Al", "Al", "Al", "Nb", "Nb", "Nb", "Al", "Al", "Al", "Al", "Al", "Al", "Nb", "Nb", "Nb", "Al", "Al", "Al", "Al", "Al", "Al", "Al", "Al", "Al", "Nb", "Nb", "Nb", "Al", "Al", "Al", "Al", "Al", "Al", "Al", "Al", "Al", "Nb", "Nb", "Nb", "Al", "Al", "Al"], "cartesian_positions_angstrom": [[-4.182, -7.446, -15.749], [-8.341, -7.445, -15.746], [-8.351, -1.877, -15.729], [-4.169, -1.878, -15.726], [-8.342, -4.657, -15.743], [-4.174, -4.654, -15.739], [-10.437, -6.054, -14.377], [-2.086, -0.48, -14.38], [-6.262, -6.042, -14.259], [-6.254, -3.253, -14.315], [-2.069, -3.283, -14.236], [-6.273, -0.478, -14.173], [-4.202, -7.436, -13.091], [-8.321, -7.421, -13.089], [-4.099, -1.874, -13.042], [-8.421, -1.881, -13.042], [-4.188, -4.681, -13.082], [-8.332, -4.671, -13.085], [-6.249, -2.765, -11.619], [-10.453, -6.135, -11.658], [-2.091, -0.384, -11.506], [-4.478, -6.336, -10.411], [-8.087, -6.302, -10.403], [-4.033, -2.104, -10.248], [-8.464, -2.106, -10.245], [-4.173, -4.244, -8.691], [-8.352, -4.231, -8.673], [-8.374, -8.349, -8.662], [-4.144, -8.348, -8.657], [-10.443, -4.245, -7.292], [-6.258, -4.172, -7.29], [-10.434, -8.328, -7.264], [-2.087, -0.015, -7.297], [-10.439, -6.278, -5.878], [-6.263, -6.28, -5.914], [-6.261, -2.082, -5.913], [-2.089, -2.104, -5.928], [-8.351, -6.264, -4.326], [-4.176, -6.264, -4.326], [-4.176, -2.088, -4.326], [-8.351, -2.088, -4.326], [-8.351, -4.176, -2.748], [-4.176, -4.176, -2.748], [-4.176, 0.0, -2.748], [0.0, 0.0, -2.748], [-10.439, -4.176, -1.374], [-6.264, -4.176, -1.374], [-10.439, -8.351, -1.374], [-2.088, 0.0, -1.374], [-10.439, -6.264, 0.0], [-6.264, -6.264, 0.0], [-6.264, -2.088, 0.0], [-2.088, -2.088, 0.0], [-8.351, -6.264, 1.579], [-4.176, -6.264, 1.579], [-4.176, -2.088, 1.579], [-8.351, -2.088, 1.579], [-8.351, -4.176, 3.158], [-4.176, -4.176, 3.158], [-4.176, 0.0, 3.158], [0.0, 0.0, 3.158], [-10.439, -4.176, 4.531], [-6.264, -4.176, 4.531], [-10.439, -8.351, 4.531], [-2.088, 0.0, 4.531], [-10.451, -6.287, 5.875], [-6.254, -6.25, 5.944], [-6.199, -2.102, 5.918], [-2.144, -2.058, 5.913], [-8.353, -2.14, 7.397], [-4.174, -2.09, 7.622], [-8.396, -6.305, 7.498], [-4.131, -6.258, 7.546], [-9.341, -4.174, 8.708], [-8.103, -0.118, 9.008], [-4.302, 0.034, 9.25], [-3.777, -4.203, 9.239], [-6.232, -6.013, 10.495], [-6.33, -0.501, 10.756], [-1.943, -0.634, 10.733], [-1.961, -3.256, 10.859], [-6.28, -3.251, 10.832], [-10.384, -6.139, 10.899], [-4.144, -1.94, 12.038], [-8.346, -4.709, 12.04], [-4.092, -7.482, 12.077], [-8.267, -7.558, 12.037], [-4.095, -4.656, 12.065], [-8.288, -1.931, 12.206], [-6.204, -6.103, 13.461], [-6.203, -0.543, 13.487], [-2.024, -3.302, 13.525], [-2.028, -0.529, 13.491], [-6.203, -3.322, 13.499], [-10.374, -6.095, 13.514], [-8.284, -4.714, 14.808], [-4.114, -1.923, 14.818], [-4.114, -7.485, 14.814], [-8.29, -7.496, 14.79], [-4.116, -4.702, 14.807], [-8.282, -1.923, 14.852], [-2.029, -0.53, 16.194], [-10.379, -6.1, 16.198], [-6.198, -3.316, 16.199], [-6.204, -6.097, 16.175], [-2.031, -3.316, 16.198], [-6.196, -0.529, 16.19], [-8.29, -1.926, 17.551], [-8.291, -7.486, 17.533], [-4.114, -4.708, 17.54], [-4.116, -1.918, 17.542], [-4.119, -7.493, 17.549], [-8.286, -4.708, 17.538], [-2.026, -3.315, 18.906], [-6.205, -0.53, 18.908], [-6.202, -6.099, 18.896], [-2.027, -0.532, 18.903], [-10.38, -6.101, 18.897], [-6.204, -3.312, 18.902], [-8.291, -4.704, 20.25], [-4.115, -1.929, 20.252], [-4.116, -7.487, 20.271], [-4.116, -4.708, 20.252], [-8.293, -1.918, 20.279], [-8.289, -7.495, 20.255]]}}, {"contact_face": "(001)", "contact_strains_percent": [-2.6, -2.6], "area_angstrom2": 69.7, "formula": "Al60As19Ga34Nb20Sb16", "electron_barrier_eV": 0.17, "hole_barrier_eV": 0.25, "interface_energy_J_per_m2": 1.48, "rough_electron_barriers_at_the_semiconductors_upper_and_lower_faces_from_the_field_in_its_middle_eV": [0.1, 0.24], "k_mesh": [4, 4, 1], "largest_force_eV_per_angstrom": 0.098, "relaxation_settled": true, "thickest_mixed_layer_angstrom": 0.0, "contact_atoms": 80, "contact_atoms_over_3.6_angstrom_from_the_semiconductors": 60, "structure_from_the_learned_potential": {"lattice_angstrom": [[8.351, -0.0, 0.0], [0.0, 8.351, 0.0], [3.633, -2.557, 42.418]], "species": ["Al", "Al", "Al", "Al", "Al", "Al", "Al", "Al", "Al", "Al", "Al", "Nb", "Nb", "Al", "Nb", "Nb", "Al", "Al", "Nb", "Al", "As", "As", "Ga", "Ga", "Ga", "Ga", "Ga", "Ga", "Sb", "Sb", "Sb", "Sb", "Ga", "Ga", "Ga", "Ga", "As", "As", "As", "As", "Ga", "Ga", "Ga", "Ga", "Sb", "Sb", "Sb", "Sb", "Ga", "Ga", "Ga", "Ga", "As", "As", "As", "As", "Ga", "Ga", "Ga", "Ga", "Sb", "Sb", "Sb", "Sb", "Ga", "Ga", "Ga", "Ga", "As", "As", "As", "As", "Ga", "Ga", "Ga", "Ga", "Sb", "Sb", "Sb", "Sb", "Ga", "Ga", "Ga", "Ga", "As", "As", "As", "As", "As", "Al", "Al", "Al", "Al", "Al", "Al", "Al", "Al", "Al", "Al", "Nb", "Nb", "Nb", "Nb", "Nb", "Al", "Al", "Al", "Al", "Al", "Al", "Al", "Al", "Al", "Al", "Al", "Al", "Al", "Al", "Al", "Al", "Al", "Al", "Al", "Al", "Nb", "Nb", "Nb", "Nb", "Nb", "Al", "Al", "Al", "Al", "Al", "Al", "Al", "Al", "Al", "Al", "Al", "Al", "Al", "Al", "Al", "Nb", "Nb", "Nb", "Nb", "Nb"], "cartesian_positions_angstrom": [[5.13, 5.876, -16.748], [5.983, 0.038, -16.741], [3.474, 0.874, -16.737], [4.305, 3.377, -16.74], [2.618, 6.717, -16.725], [7.638, 5.05, -16.731], [6.818, 2.534, -16.728], [1.787, 4.221, -16.722], [0.969, 1.715, -16.707], [0.125, 7.563, -16.702], [4.302, 7.552, -14.641], [5.188, 1.677, -14.632], [6.767, 6.699, -14.613], [2.697, 2.573, -14.588], [0.12, 3.393, -14.601], [3.428, 5.081, -14.593], [5.914, 4.164, -14.542], [0.912, 5.935, -14.492], [1.846, 0.055, -14.479], [7.68, 0.846, -14.457], [1.879, 4.133, -12.583], [6.039, 8.326, -12.559], [5.087, 5.789, -12.545], [3.584, 0.956, -12.526], [7.545, 5.04, -12.466], [0.997, 1.676, -12.462], [2.306, 6.814, -12.16], [6.268, 2.706, -12.142], [0.224, 6.277, -10.355], [4.215, 2.202, -10.291], [8.145, 2.069, -10.204], [4.162, 6.373, -10.182], [0.105, 4.229, -8.717], [8.265, 8.308, -8.68], [4.267, 0.152, -8.654], [4.067, 4.252, -8.655], [6.27, 8.339, -7.215], [6.271, 4.189, -7.374], [2.089, 0.002, -7.352], [2.072, 4.164, -7.214], [6.259, 6.22, -5.906], [6.272, 2.13, -5.918], [2.089, 6.297, -5.909], [2.083, 2.045, -5.902], [8.351, 6.264, -4.326], [0.0, 2.088, -4.326], [4.176, 6.264, -4.326], [4.176, 2.088, -4.326], [0.0, 0.0, -2.748], [0.0, 4.176, -2.748], [4.176, -0.0, -2.748], [4.176, 4.176, -2.748], [6.264, 8.351, -1.374], [6.264, 4.176, -1.374], [2.088, -0.0, -1.374], [2.088, 4.176, -1.374], [6.264, 6.264, -0.0], [6.264, 2.088, -0.0], [2.088, 6.264, -0.0], [2.088, 2.088, -0.0], [8.351, 6.264, 1.579], [0.0, 2.088, 1.579], [4.176, 6.264, 1.579], [4.176, 2.088, 1.579], [0.0, 0.0, 3.158], [0.0, 4.176, 3.158], [4.176, -0.0, 3.158], [4.176, 4.176, 3.158], [6.264, 8.351, 4.531], [6.264, 4.176, 4.531], [2.088, -0.0, 4.531], [2.088, 4.176, 4.531], [6.289, 6.266, 5.927], [6.238, 2.085, 5.926], [2.072, 6.222, 5.896], [2.105, 2.13, 5.896], [4.156, 6.428, 7.478], [0.02, 1.919, 7.477], [4.163, 2.311, 7.562], [0.013, 6.038, 7.559], [0.873, 8.156, 8.773], [3.298, 0.192, 8.772], [0.131, 3.876, 9.208], [4.045, 4.472, 9.209], [2.091, 4.165, 10.881], [7.13, 2.589, 11.073], [5.411, 5.737, 11.074], [0.378, 7.579, 11.138], [3.807, 0.754, 11.138], [1.293, 5.833, 12.706], [2.899, 2.502, 12.708], [5.442, 1.657, 12.777], [7.102, 6.67, 12.778], [4.591, 7.459, 12.787], [7.95, 0.873, 12.792], [6.27, 4.164, 12.808], [2.096, -0.01, 12.804], [0.407, 3.344, 12.829], [3.785, 4.985, 12.83], [6.272, -0.01, 14.82], [7.965, 5.027, 14.821], [4.58, 3.306, 14.822], [2.919, 6.654, 14.823], [1.275, 1.68, 14.824], [3.764, 0.804, 14.958], [0.426, 7.528, 14.958], [5.434, 5.82, 14.982], [7.107, 2.512, 14.983], [2.095, 4.167, 14.976], [3.762, 4.994, 17.055], [0.425, 3.336, 17.055], [5.431, 1.655, 17.049], [2.094, -0.01, 17.05], [7.107, 6.674, 17.049], [1.259, 5.841, 17.053], [6.269, 4.165, 17.052], [2.929, 2.49, 17.053], [7.941, 0.83, 17.049], [4.598, 7.5, 17.05], [2.929, 6.67, 19.22], [7.939, 5.002, 19.218], [4.598, 3.328, 19.22], [1.258, 1.66, 19.218], [6.269, -0.011, 19.216], [3.765, 0.823, 19.185], [0.425, 7.508, 19.184], [5.435, 5.834, 19.186], [2.094, 4.166, 19.185], [7.104, 2.496, 19.184], [4.598, 7.503, 21.363], [1.257, 5.834, 21.359], [6.266, 4.164, 21.362], [2.927, 2.494, 21.36], [7.937, 0.823, 21.358], [2.093, -0.011, 21.36], [7.102, 6.669, 21.361], [3.763, 5.0, 21.364], [0.421, 3.33, 21.359], [5.432, 1.658, 21.36], [3.761, 0.825, 23.53], [0.425, 7.503, 23.517], [5.431, 5.835, 23.546], [2.091, 4.164, 23.527], [7.099, 2.49, 23.524], [4.599, 3.334, 23.522], [1.256, 1.658, 23.508], [6.266, -0.015, 23.518], [2.934, 6.667, 23.52], [7.933, 4.998, 23.514]]}, "structure_relaxed_in_r2scan": {"lattice_angstrom": [[8.351, 0.0, 0.0], [0.0, 8.351, 0.0], [3.609, -2.539, 42.453]], "species": ["Al", "Al", "Al", "Al", "Al", "Al", "Al", "Al", "Al", "Al", "Al", "Nb", "Nb", "Al", "Nb", "Nb", "Al", "Al", "Nb", "Al", "As", "As", "Ga", "Ga", "Ga", "Ga", "Ga", "Ga", "Sb", "Sb", "Sb", "Sb", "Ga", "Ga", "Ga", "Ga", "As", "As", "As", "As", "Ga", "Ga", "Ga", "Ga", "Sb", "Sb", "Sb", "Sb", "Ga", "Ga", "Ga", "Ga", "As", "As", "As", "As", "Ga", "Ga", "Ga", "Ga", "Sb", "Sb", "Sb", "Sb", "Ga", "Ga", "Ga", "Ga", "As", "As", "As", "As", "Ga", "Ga", "Ga", "Ga", "Sb", "Sb", "Sb", "Sb", "Ga", "Ga", "Ga", "Ga", "As", "As", "As", "As", "As", "Al", "Al", "Al", "Al", "Al", "Al", "Al", "Al", "Al", "Al", "Nb", "Nb", "Nb", "Nb", "Nb", "Al", "Al", "Al", "Al", "Al", "Al", "Al", "Al", "Al", "Al", "Al", "Al", "Al", "Al", "Al", "Al", "Al", "Al", "Al", "Al", "Nb", "Nb", "Nb", "Nb", "Nb", "Al", "Al", "Al", "Al", "Al", "Al", "Al", "Al", "Al", "Al", "Al", "Al", "Al", "Al", "Al", "Nb", "Nb", "Nb", "Nb", "Nb"], "cartesian_positions_angstrom": [[5.158, 5.867, -16.752], [6.012, 0.018, -16.731], [3.5, 0.856, -16.726], [4.335, 3.36, -16.755], [2.648, 6.71, -16.724], [7.675, 5.04, -16.74], [6.854, 2.513, -16.742], [1.823, 4.209, -16.735], [0.996, 1.696, -16.719], [0.156, 7.55, -16.705], [4.319, 7.516, -14.589], [5.231, 1.651, -14.618], [6.787, 6.694, -14.599], [2.745, 2.546, -14.6], [0.176, 3.394, -14.616], [3.454, 5.044, -14.613], [5.963, 4.149, -14.635], [0.949, 5.937, -14.485], [1.874, 0.05, -14.466], [7.717, 0.846, -14.461], [1.914, 4.142, -12.599], [6.076, 8.281, -12.538], [5.09, 5.566, -12.541], [3.637, 0.921, -12.515], [7.575, 5.061, -12.501], [1.061, 1.668, -12.448], [2.196, 6.892, -12.068], [6.168, 2.817, -12.138], [0.113, 6.319, -10.338], [4.183, 2.181, -10.251], [8.123, 2.084, -10.249], [4.209, 6.416, -10.239], [0.121, 4.231, -8.742], [8.231, 8.353, -8.675], [4.281, 0.146, -8.626], [4.038, 4.302, -8.686], [6.267, 8.352, -7.18], [6.264, 4.192, -7.403], [2.074, 0.003, -7.363], [2.067, 4.177, -7.216], [6.261, 6.208, -5.91], [6.268, 2.156, -5.918], [2.083, 6.309, -5.912], [2.085, 2.045, -5.912], [8.351, 6.264, -4.326], [0.0, 2.088, -4.326], [4.176, 6.264, -4.326], [4.176, 2.088, -4.326], [0.0, 0.0, -2.748], [0.0, 4.176, -2.748], [4.176, 0.0, -2.748], [4.176, 4.176, -2.748], [6.264, 8.351, -1.374], [6.264, 4.176, -1.374], [2.088, 0.0, -1.374], [2.088, 4.176, -1.374], [6.264, 6.264, 0.0], [6.264, 2.088, 0.0], [2.088, 6.264, 0.0], [2.088, 2.088, 0.0], [8.351, 6.264, 1.579], [0.0, 2.088, 1.579], [4.176, 6.264, 1.579], [4.176, 2.088, 1.579], [0.0, 0.0, 3.158], [0.0, 4.176, 3.158], [4.176, 0.0, 3.158], [4.176, 4.176, 3.158], [6.264, 8.351, 4.531], [6.264, 4.176, 4.531], [2.088, 0.0, 4.531], [2.088, 4.176, 4.531], [6.274, 6.266, 5.919], [6.254, 2.086, 5.919], [2.061, 6.22, 5.903], [2.114, 2.131, 5.903], [4.157, 6.405, 7.477], [0.019, 1.944, 7.476], [4.19, 2.308, 7.546], [-0.013, 6.039, 7.546], [0.872, 8.167, 8.754], [3.303, 0.181, 8.755], [0.162, 3.903, 9.224], [4.018, 4.443, 9.223], [2.092, 4.167, 10.996], [7.116, 2.568, 11.077], [5.422, 5.765, 11.076], [0.387, 7.553, 11.143], [3.801, 0.782, 11.143], [1.276, 5.829, 12.743], [2.913, 2.505, 12.743], [5.444, 1.664, 12.796], [7.096, 6.669, 12.796], [4.598, 7.474, 12.79], [7.942, 0.859, 12.791], [6.27, 4.166, 12.799], [2.094, -0.009, 12.793], [0.402, 3.334, 12.812], [3.786, 4.999, 12.813], [6.27, -0.01, 14.854], [7.949, 5.018, 14.855], [4.591, 3.315, 14.856], [2.92, 6.665, 14.85], [1.269, 1.669, 14.85], [3.769, 0.814, 14.955], [0.421, 7.519, 14.954], [5.432, 5.827, 14.969], [7.108, 2.505, 14.969], [2.094, 4.167, 14.974], [3.766, 4.999, 17.073], [0.423, 3.333, 17.072], [5.435, 1.658, 17.07], [2.095, -0.01, 17.068], [7.105, 6.673, 17.069], [1.259, 5.841, 17.071], [6.27, 4.166, 17.07], [2.931, 2.491, 17.071], [7.941, 0.826, 17.072], [4.599, 7.505, 17.071], [2.93, 6.672, 19.252], [7.939, 5.001, 19.253], [4.6, 3.33, 19.253], [1.26, 1.66, 19.25], [6.271, -0.011, 19.253], [3.765, 0.825, 19.203], [0.426, 7.506, 19.202], [5.434, 5.835, 19.205], [2.094, 4.167, 19.199], [7.106, 2.495, 19.203], [4.602, 7.506, 21.394], [1.26, 5.835, 21.393], [6.269, 4.166, 21.394], [2.929, 2.496, 21.392], [7.942, 0.824, 21.39], [2.096, -0.01, 21.391], [7.105, 6.669, 21.394], [3.766, 5.003, 21.394], [0.424, 3.33, 21.391], [5.434, 1.66, 21.393], [3.766, 0.826, 23.564], [0.431, 7.505, 23.56], [5.434, 5.836, 23.586], [2.093, 4.167, 23.566], [7.105, 2.494, 23.558], [4.601, 3.335, 23.544], [1.26, 1.662, 23.526], [6.27, -0.016, 23.539], [2.936, 6.665, 23.539], [7.936, 5.004, 23.537]]}}], "notes_on_the_results": {"notes": ["at electron barriers under 0.19 eV the Fermi level is inside r²SCAN's own conduction band, whose electrons may hold the barrier up", "along (001) this ordered alloy is a stack of pure planes, and the search tried only three of each face's four endings, so which parent compound's layer meets the contact, and a surplus of up to a plane, may come from that limit or from only a slight preference"]}, "run_times": ["structure search with the learned potential PET-MAD, 2 runs (125 to 149 atoms): 765 to 806 s each on 16 vCPUs (AMD EPYC).", "r²SCAN relaxation of a contact's cell in our DFT code, 2 runs (125 to 149 atoms): 124 to 137 s each on 16 vCPUs (AMD EPYC).", "r²SCAN single point of a contact's cell in our DFT code (125 atoms): 88 s on 16 vCPUs (AMD EPYC).", "r²SCAN single point of the bulk semiconductor in our DFT code (4 atoms): 6 s on 16 vCPUs (Intel Xeon).", "r²SCAN single points of the bulk references in our DFT code, 6 runs (1 to 4 atoms): 5 to 9 s each on 8 vCPUs (AMD EPYC, Intel Xeon).", "r²SCAN single points of the bulk references in our DFT code (1 atoms): 5 s on 16 vCPUs (AMD EPYC).", "r²SCAN single point of a contact's cell in our DFT code (149 atoms): 116 s on 32 vCPUs (AMD EPYC)."]}